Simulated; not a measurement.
{"material": "amorphous Si₉₀Ba₁₀ oxide", "nominal_atomic_percent": {"Ba": 3.45, "O": 65.52, "Si": 31.03}, "how_its_cells_were_made": "The learned potential PET-MAD-S 1.6 cooled 6 melts of about 100 atoms (starting temperature 4300 to 4500 K) at 94 to 98 K/ps, with its pressure corrected to DFT's, to 45% of their starting temperature, and then to 300 K in a few ps. VASP, in r²SCAN+rVV10 without spin, then relaxed each glass's atoms and volume at 0 K. Springs kept the hot anions from pairing. So fast a quench leaves more disorder than a real glass has, and the composition may really crystallise or unmix.", "cell": "Number 3 of 6. One cell's values scatter about the glass's.", "atoms_in_the_cell": {"Ba": 3, "O": 65, "Si": 31}, "structure": {"method": "A learned potential's quench, last relaxed in r²SCAN+rVV10 by our DFT code.", "cubic_cell_side_angstrom": 11.415, "positions_angstrom": {"Ba": [[3.63, 7.92, 9.1], [5.86, 10.92, 7.22], [0.92, 10.28, 11.36]], "O": [[2.84, 0.04, 4.22], [3.73, 11.32, 11.4], [1.16, 11.03, 2.14], [6.55, 7.83, 3.81], [2.56, 0.99, 6.86], [9.46, 2.14, 7.15], [4.32, 8.19, 2.46], [10.42, 6.19, 6.66], [2.72, 8.39, 0.23], [6.29, 2.55, 3.02], [8.58, 4.39, 6.28], [5.77, 1.48, 0.65], [11.07, 5.83, 9.24], [1.47, 5.85, 4.7], [2.94, 3.28, 8.19], [7.91, 6.95, 6.97], [3.38, 6.03, 1.23], [10.38, 9.05, 6.22], [6.13, 5.48, 4.94], [5.39, 6.28, 7.36], [3.34, 9.88, 7.57], [4.87, 0.77, 9.1], [6.06, 8.55, 8.33], [6.12, 10.32, 0.36], [1.51, 5.66, 7.31], [7.45, 2.17, 5.41], [8.29, 5.85, 0.23], [4.72, 11.28, 2.39], [8.48, 10.59, 10.51], [0.76, 10.54, 7.46], [7.04, 5.6, 2.52], [11.06, 7.68, 4.04], [7.43, 3.5, 0.9], [4.9, 3.93, 1.16], [5.66, 6.31, 11.41], [0.29, 5.62, 2.43], [1.86, 7.63, 2.68], [10.23, 3.36, 9.41], [8.44, 10.17, 1.61], [10.16, 0.74, 9.29], [0.57, 7.94, 7.99], [3.67, 5.0, 5.9], [3.83, 4.82, 10.29], [9.58, 9.93, 3.91], [0.48, 1.13, 4.22], [9.77, 0.87, 2.66], [4.32, 7.36, 5.08], [7.49, 0.19, 3.63], [10.22, 9.58, 8.89], [5.27, 0.9, 4.76], [3.16, 2.27, 10.6], [10.84, 4.57, 0.23], [9.87, 2.74, 4.58], [7.53, 8.26, 11.33], [0.76, 9.97, 4.56], [8.22, 11.01, 7.82], [1.66, 3.42, 5.91], [1.35, 4.07, 10.08], [8.62, 6.35, 4.58], [4.91, 9.79, 4.51], [9.35, 4.56, 2.33], [7.21, 6.41, 9.36], [2.25, 0.12, 9.34], [0.54, 2.16, 7.94], [11.36, 2.97, 2.38]], "Si": [[6.67, 1.49, 4.17], [2.84, 3.61, 9.77], [8.83, 10.99, 2.95], [6.06, 2.84, 1.44], [8.04, 4.87, 1.48], [0.82, 6.71, 3.49], [4.99, 8.29, 3.92], [6.68, 7.14, 8.0], [7.16, 6.75, 10.92], [3.06, 7.61, 1.58], [8.86, 2.86, 5.85], [4.37, 11.21, 3.94], [8.89, 5.97, 6.14], [4.89, 6.02, 5.83], [3.62, 0.81, 10.02], [7.12, 6.32, 3.95], [5.09, 0.02, 0.85], [0.13, 6.38, 7.8], [7.65, 9.84, 0.23], [2.06, 4.99, 5.92], [11.21, 4.45, 10.1], [10.88, 4.41, 1.83], [9.15, 10.85, 9.05], [1.31, 11.24, 3.69], [4.46, 5.25, 0.33], [10.79, 9.16, 4.65], [1.94, 2.44, 7.19], [10.72, 1.93, 3.46], [11.16, 9.31, 7.61], [10.43, 2.08, 8.43], [2.29, 11.04, 7.74]]}}, "density": {"method": "The volume that VASP's r²SCAN+rVV10 gave after the learned potential's quench.", "known_error": "It was 4% from the measured density (root mean square) in 45 oxide glasses and dense films.", "g_per_cm3": 2.59}, "thermal_conductivity": {"method": "Calculated by the harmonic theory of Allen and Feldman, in r²SCAN+rVV10 without spin, by our plane-wave PAW DFT code. That relaxed the cell's atoms again at its volume, to 0.003 eV/Å, and found its force constants by perturbation theory, at 500 eV and Γ. They were interpolated to 4×4×4 wavevectors, with the long-ranged forces of the Born charges. A mode's diffusivity sums its couplings to the others by the heat flux, and we gave that sum's delta function a Gaussian's standard deviation of 1.5 meV, which is four spacings of the lower half of the modes. The modes have Bose–Einstein statistics, and the structure is frozen at every temperature. Anharmonicity, the long free paths of sound waves, any electrons' heat and a film's interfaces are left out.", "known_error": "It usually reads low, and it failed its check on films. For about 55 bulk oxide glasses at room temperature, it gave a median 0.8 of the measured value, and 0.65 to 1.1 for eight in ten. About a quarter of those were measured as diffusivities, which we multiplied by our own heat capacities. For 19 oxide and nitride films the median was 0.8 too, but that range was 0.5 to 1.6, and it predicted the changes between one laboratory's films no better than assuming none. In–Zn and In–Ga–Zn oxides read 0.45 to 0.75, and no oxide of Hf or Zr could be checked. Other temperatures are nearly unchecked, and the cold values can be much lower still, as Si₃N₄'s was at 100 K.", "at_300_k_w_per_m_k": 0.923, "along_x_y_and_z_at_300_k_w_per_m_k": [0.853, 1.01, 0.905], "by_temperature_w_per_m_k": {"100 K": 0.463, "150 K": 0.642, "200 K": 0.767, "250 K": 0.856, "300 K": 0.923, "400 K": 1.01, "500 K": 1.07, "600 K": 1.11}}, "dielectric_response": {"method": "Perturbation theory in r²SCAN+rVV10 by our DFT code, on a shifted 2×2×2 mesh, with the ions' part from the harmonic modes at Γ. One soft mode can dominate that part in a cell.", "known_error": "These weren't themselves checked against measurements. In 356 oxide cells both constants were a median 2% above those of a method in VASP, whose static constant erred by about 25% against measured oxides. That one was 1.6 to 1.8 times too high for five of nine films with much La or Zr, and only 0.4 to 0.6 of the four highest measured constants, those of Nb₂O₅, SrTa₂O₆, LaLuO₃ and a bismuth borate.", "electronic_dielectric_constant": 2.27, "static_dielectric_constant": 4.83, "mean_born_charges_e": {"Ba": 2.53, "O": -1.66, "Si": 3.25}}, "run_times": ["r²SCAN+rVV10 relaxation, perturbation theory with a field and Allen–Feldman sums in our DFT code (99 atoms): 419 s on 16 vCPUs (AMD EPYC)."]}